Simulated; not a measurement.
{"formula": "CePa3Se8", "space_group": "R-3m", "property": "plasma frequency and Fermi velocity", "method": {"name": "r²SCAN+rVV10", "program": "The DFT code and BoltzTraP2 26.3.1", "known_error": "In our tests on 28 metals, its plasma frequencies missed the measured ones by 13% in the median and were mostly too high, most of all in the magnets Fe and FeSn, at 1.7 and 2.6 times the measured."}, "notes": ["BoltzTraP2 interpolated the bands from 480 irreducible k-points. The sums over the Fermi surface are at 300 K, without spin–orbit coupling, averaged over magnetic domains. The plasma frequency is Drude's, unscreened. All electrons are taken to have one mean free path λ, which isn't calculated. Correlations that make electrons heavier are left out.", "In reality an actinide's 5f bands are much changed by spin–orbit coupling and by correlation, which are left out, so these figures are only a rough guide wherever those bands reach the Fermi level.", "These are the figures of the magnetic order that is given, and can change much with that order.", "Where Ce's 4f states lie at the Fermi level, their correlation can make the real velocity and plasma frequency far lower.", "The remaining notes are on the crystal's structure and ground state.", "Few compounds of Pa have been made, so a missing competing phase is likelier than usual.", "r²SCAN leaves the 4f electron of trivalent Ce at the Fermi level, which can make an insulator a metal. A partly filled 4f shell has several states in r²SCAN, and a calculation can end in one that is up to 0.1 eV per atom above the lowest.", "A partly filled 5f shell has several states in r²SCAN, and a calculation can end in one that is up to 0.1 eV per atom above the lowest, with another gap and another ranking of the magnetic orders.", "r²SCAN puts the filled 5f levels of protactinium too high and the empty ones too low, which can close a gap, and then makes its magnetic order unreliable.", "r²SCAN+rVV10 can give a metal moments that are too large, or that the real one lacks, and can choose the wrong order."], "caution": "The crystal's structure or ground state is in some doubt; see the notes after the results.", "values": {"plasma_frequency_eV": 0.79, "rms_fermi_velocity_1e5_m_per_s": 1.23, "resistivity_times_mean_free_path_1e-16_ohm_m2": 116, "lowest_plasma_frequency_eV": 0.28, "highest_plasma_frequency_eV": 0.95, "resistivity_times_mean_free_path_along_best_axis_1e-16_ohm_m2": 82.4, "resistivity_times_mean_free_path_along_worst_axis_1e-16_ohm_m2": 636, "spin_polarisation_of_current_percent": 100}, "structure": {"cell": {"a": 4.87, "c": 47.203}, "sites": [["Ce", "3a", 0, 0, 0], ["Pa", "3b", 0, 0, 0.5], ["Pa", "6c", 0, 0, 0.2497], ["Se", "6c", 0, 0, 0.0665], ["Se", "6c", 0, 0, 0.1871], ["Se", "6c", 0, 0, 0.3094], ["Se", "6c", 0, 0, 0.4376]], "relaxed_in": "r²SCAN+rVV10", "starting_structure": "a calculated one, made by putting other elements into a structure from the Materials Project or the Crystallography Open Database and relaxing it with the learned potential PET-OMat"}, "ground_state": {"method": "r²SCAN+rVV10", "program": "dft", "energy_above_hull_meV_per_atom": 46, "magnetic_order": "ferromagnetic"}, "notes_on_the_results": {"notes": ["The plasma frequency is 0.95 eV in the ab plane and 0.28 along c, with a root mean square of 0.79.", "The resistivity times λ is 82.4 × 10⁻¹⁶ Ω m² in the ab plane and 636 along c, with a harmonic mean of 116.", "The mean plasma frequency is 0.79 eV for the majority spin and 0.00 eV for the minority spin, which add in squares. In these sums the two spins have 0.43 and 0.00 states per eV and atom. With one relaxation time, the current's spin polarisation is 100%, in favour of the majority spin.", "The remaining notes are on the crystal's structure and ground state.", "The ground state's moments on protactinium are the spins alone, without the orbital moments that spin–orbit coupling brings. The real moments on protactinium, and their order, may be quite different, or they may vanish.", "A distortion to a lower symmetry strains the crystal by up to 0.4% and shifts atoms by up to 0.01 Å, which is averaged out in the structure that is given.", "Spin–orbit coupling takes the ground state's density of states at the Fermi level from 0.46 to 0.74 per eV per atom. So large a change may come from a sharp peak, and is then unreliable."]}, "run_times": {"this_property": ["r²SCAN+rVV10 single point with band energies, 5 runs (12 atoms, 300 k-points, spin-polarised): from 29 min (bands at 320 k-points) to 48 min (bands at 72 k-points) on 16 vCPUs (Intel Xeon), summing to 2.9 h.", "BoltzTraP2, band interpolation and Boltzmann transport, 3 runs (12 atoms, 8 bands): from 2 s (72 irreducible k-points) to 3 s (480 irreducible k-points) on 4 vCPUs, summing to 8 s.", "Together these used 46 vCPU-hours."]}}